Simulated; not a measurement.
{"fragment": "CH3I", "formula": "CH3I", "face": "PtSi(011)", "about": "Part of a network of reactions for the thermal atomic layer deposition of PtSi on itself. The slab was cut from the crystal at rev-vdW-DF2's lattice (a = 5.657, b = 3.626, c = 5.967 Å), and is 8.2 Å thick, with its lowest 50% of atoms held and Si outermost. In rev-vdW-DF2 it had the lowest surface energy of 37 endings of 9 low-index faces that aren't polar, each in its smallest cell, at chemical potentials midway between those of the film's equilibria with its two neighbouring solids. In rev-vdW-DF2's tests of this slab with Cl, CO and an adatom, a finer k-mesh than the energies' moved an energy of adsorption by up to 0.02 eV (1.4%), and more held layers by 0.11 eV (9.7%), where the percentages are of those energies' mean size.", "method": "Plane-wave PAW DFT. rev-vdW-DF2 made the structures and vibrations, from starts that learned potentials proposed, and r²SCAN+rVV10, optB88-vdW and RPBE are single points on those structures. optB88-vdW is close kin to rev-vdW-DF2, so their agreement shows little, and RPBE has no dispersion, so it binds large fragments too weakly. A star marks what is adsorbed. Each fragment is alone in its cell on a clean face, where a film that grows is crowded and rough. Energies are electronic, with no zero-point energy unless they say so. The slab is Pt48Si48, with its lowest 48 atoms held, in a cell of 1.58 nm² by 25 Å, with a dipole correction. Its k-mesh is 2×2 shifted for structures and 2×2 shifted for energies, which are extrapolated from a Gaussian smearing of 0.2 eV. Each energy had a search for lower electronic states. rev-vdW-DF2's also tested for a magnet, and the other methods have spin only where it found one. Free molecules and solids were relaxed in rev-vdW-DF2 too, in cells and meshes of their own, and each method has one cutoff for them and the slab. Atoms count as bonded within 1.22 times the sum of their covalent radii plus 0.1 Å, and hollows of different stacking aren't told apart. Wavenumbers are with the slab held still, so by the reduced mass the stretch of a bond to one of its atoms is too low, by up to about half where that atom is much the lighter.", "search": "The learned potential PET-MAD relaxed 40 starts, which were made by docking it at random sites. It then tried 16 changes to the lowest. Another learned potential relaxed 96 more starts. DFT relaxed 5 of the proposed structures.", "known_errors": ["Against 9 binding energies of H, O and small molecules on Ru, Rh and Ir, derived from measurements, the mean absolute error was 0.33 eV (29% of the mean size) in rev-vdW-DF2, 0.49 (43%) in r²SCAN+rVV10, 0.33 (29%) in optB88-vdW and 0.29 (25%) in RPBE. In rev-vdW-DF2, all of them were too strong. RPBE's error is mostly that of NH₃ and two alkanes, which it binds too weakly or not at all. In rev-vdW-DF2, 7 differences between them of over 0.2 eV (0.61 on average) were 25% off, and 100% had the right sign. So rev-vdW-DF2 missed our pass mark (0.2 eV and 25%, with differences under 50% off and 85% right in sign). Trends between faces are barely tested. No measured case had a halogen, a precursor or a large ligand, or was on Mo or a compound.", "A random 75 early fragments were searched again, about three times as hard and from another seed. In rev-vdW-DF2 that found a state over 0.1 eV lower (3% of a mean formation energy) in 6 of them, by at most 0.8 eV. The larger ones among them had had about 50 to 65 starts on PET-MAD, where later ones have 112."], "adsorption_energy_eV": {"reaction": "CH3I(g) → CH3I*", "rev-vdW-DF2": -0.54, "r²SCAN+rVV10": -0.66, "optB88-vdW": -0.57, "RPBE": 0.02, "range": "0.68 eV, 152% of their mean size (0.12 eV without RPBE)", "signs": "too near zero to tell"}, "formation_energy_eV": {"reaction": "CH4(g) + HI(g) → CH3I* + H2(g)", "rev-vdW-DF2": 0.12, "r²SCAN+rVV10": 0.07, "optB88-vdW": 0.06, "RPBE": 0.75, "range": "0.69 eV, 276% of their mean size (0.06 eV without RPBE)", "signs": "agree"}, "desorption": {"about": "Whole, by detailed balance with an ideal gas, assuming that every collision sticks with no barrier, on 15 sites a nm². It may react sooner. The adsorbate's atoms vibrate harmonically on a rigid slab, with imaginary modes and those under 50 cm⁻¹ raised to that, which understates the entropy of what is loosely bound.", "°C": [200, 300, 400], "rev-vdW-DF2_zero_point_change_on_adsorbing_eV": 0.02, "free_energy_of_adsorption_at_10_Pa_eV": {"rev-vdW-DF2": [0.55, 0.76, 0.97], "r²SCAN+rVV10": [0.43, 0.64, 0.85], "optB88-vdW": [0.52, 0.73, 0.94]}, "log10_rate_constant_per_s": {"rev-vdW-DF2": [9.7, 10.5, 11.0], "r²SCAN+rVV10": [8.4, 9.5, 10.2], "optB88-vdW": [9.4, 10.2, 10.8], "range": [1.3, 1.0, 0.8]}, "unbound_at_this_structure_or_too_weakly_bound_for_a_rate_in": ["RPBE"]}, "in_rev-vdW-DF2": {"bonded": "I to 1 Si", "bonds_to_the_slab_Å": {"I5–Si(s)": [2.83]}, "own_bonds_Å": {"C1–H2": 1.09, "C1–H3": 1.1, "C1–H4": 1.09, "C1–I5": 2.16}, "bader_charge_e": 0.17, "bader_charges_e": {"C1": -0.17, "H2": 0.07, "H3": 0.08, "H4": 0.06, "I5": 0.12}, "work_function_eV": {"clean": 5.07, "with_it": 4.45}, "largest_move_of_a_slab_atom_Å": 0.16, "wavenumbers_cm-1": "21 26 45 55 63 116 486 870 878 1225 1391 1396 2965 3084 3106", "poses_and_their_eV_above_it_on_the_structures_mesh": [["I to 1 Si", 0.0], ["I to 1 Si", 0.02]], "structure_Å": "C1 0.00 0.00 2.55; H2 -0.28 0.97 2.13; H3 -0.29 -0.83 1.89; H4 -0.35 -0.14 3.58; I5 2.16 -0.04 2.63; Si(s) 2.44 -0.41 -0.16"}, "run_times": ["a search for a fragment's poses with the learned potential PET-MAD (101 atoms): 252 s on 16 vCPUs (Intel Xeon).", "relaxations with a learned potential, and not DFT (101 atoms): 19 s on one shared H100.", "rev-vdW-DF2 relaxation of a slab, 6 runs (96 to 101 atoms): 43 to 1,944 s each on 16 vCPUs (AMD EPYC, Intel Xeon).", "rev-vdW-DF2 single point on a slab, with a search for lower electronic states, 3 runs (96 to 101 atoms): 25 to 295 s each on 16 vCPUs (AMD EPYC).", "r²SCAN+rVV10 single point on a slab, with a search for lower electronic states, 2 runs (96 to 101 atoms): 137 to 216 s each on 16 vCPUs (AMD EPYC).", "optB88-vdW single point on a slab, with a search for lower electronic states, 2 runs (96 to 101 atoms): 42 to 237 s each on 16 vCPUs (AMD EPYC, Intel Xeon).", "RPBE single point on a slab, with a search for lower electronic states, 2 runs (96 to 101 atoms): 25 to 83 s each on 16 vCPUs (AMD EPYC, Intel Xeon).", "rev-vdW-DF2 force constants of an adsorbate by finite differences in the DFT code (101 atoms): 749 s on 16 vCPUs (AMD EPYC)."]}